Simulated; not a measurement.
{"material": "amorphous SiO₂/largely crystalline HfO₂ with an oxide layer of 75% Ti and 25% Pr", "family": "dipole layers between amorphous silica and largely crystalline hafnia", "design": {"dopant": "Ti", "codopant": "Pr", "share": 25}, "added_cations_1e14_per_cm2": {"Pr": 1.81, "Ti": 5.44}, "method": "Learned potentials made this structure. NEP89 quenched the two films, and PET-MAD relaxed them, and then, with every mass set to 25 u, melted the middle of the stack at 5000 K, held it at 3200 K for 4.5 ps, cooled it to 1400 K in 9 ps and then to 100 K, and relaxed it. r²SCAN in our DFT code at 500 eV (PAW, Γ point, dipole correction) then relaxed it for up to 12 steps, towards 0.12 eV/Å. Atoms tagged 0 stayed where the potentials put them, and those tagged 2 moved as one body. The undoped stacks' and crystalline oxides' values were calculated beforehand in our DFT code, with the same PAW files. A threshold shift is the vacuum step of a blank, which is the same stack with a layer of HfO₂, less this stack's. The learned potential is poor for open 4f shells, so it melted La in place of Pr, and only the DFT relaxation tells the two apart. There Pr is trivalent, with its 4f electrons held in the core, so their levels are left out of the gap.", "check_against_measurements": "This method missed its check: for six elements, differences between mean shifts were 0.32 V off, where 0.25 was allowed and predicting no change gives 0.44. That supports a large change's direction, and not its size. The other quantities are unchecked. No measured shift was compared for Pr. Measured with Ti alone, in other stacks: about +0.25 V for 1 nm of its oxide (Maeng et al., Applied Physics Letters 96, 082905, 2010).", "limits": "There is no silicon channel, gate metal or fixed charge, and the layer was put at the interface by hand. The potentials have no explicit long-range electrostatics. PET-MAD's energies favour large dipoles more than r²SCAN's do, so it probably exaggerates differences between layers. The slab's free faces can set its gap. The melt's height is fixed by an assumed volume for each oxide, which the added thickness mostly repeats.", "note": "This is one small glass. Its step scatters from glass to glass by 0.6 to 1.2 V, depending on the layer, so only the mean of many is a prediction. A state's shares are as our DFT code divides it among the atoms, and another division would give other shares.", "caution": "Some of these results are doubtful; see the notes after them.", "zero_of_the_shifts": "The blank only adds HfO₂ to HfO₂, which should shift nothing, yet its vacuum step lies 0.26 ± 0.05 V from that of the stack with no layer, for an unknown cause. So the zero of these shifts is unsure by about that much, and those from the blank were mostly more negative than the measured ones. This layer's mean shift is negative from the blank and positive from the stack with no layer, so the calculation doesn't show which way it moves a threshold.", "threshold_shift_of_all_cells_V": {"mean": -0.144, "standard_error": 0.068, "cells": 127, "mean_from_the_stack_with_no_layer": 0.122}, "r2SCAN": {"vacuum_step_hafnia_less_silica_eV": -0.874, "slab_gap_eV": 3.068, "highest_filled_state_shares": {"Si": 0.04, "O": 0.95, "Hf": 0.0, "Ti": 0.0, "Pr": 0.0}, "lowest_empty_state_shares": {"Si": 0.0, "O": 0.19, "Hf": 0.03, "Ti": 0.77, "Pr": 0.0}, "threshold_shift_V": 0.478, "largest_force_left_eV_per_angstrom": 0.225, "dopants": {"Pr": {"effective_coordination_number": 6.5, "oxygen_bond_angstrom": 2.439, "share_of_its_oxygens_on_Si": 0.29, "share_of_its_oxygens_on_Hf": 0.5}, "Ti": {"effective_coordination_number": 4.3, "oxygen_bond_angstrom": 1.861, "share_of_its_oxygens_on_Si": 0.33, "share_of_its_oxygens_on_Hf": 0.5}}, "Si_O_Si_bridges": 43, "oxygens_on_one_Si": 11, "O_O_bonds": 0}, "structure_from_the_learned_potentials": {"cell_angstrom": [10.5, 10.5, 30.0], "elements": "Si O O Si Si Si Si O O Si Si O Si O O O O O O Si O O Si O O O O Si O Si O Si O O O O O O Si O O O Si O Si O Si Si O Si O Si Si O O Si O O O O O O O Si O Si O O O O O O O O O O Hf O O O O O O Hf Hf O Hf Hf Hf Hf O Hf O O Hf Hf Hf O O O O O O Hf Hf O O O O O O O Hf O O Hf O O O O O Hf O Hf O O O O O O O Hf O Hf O Hf Hf O O O Hf O Hf Hf Ti O O Pr O O O Pr O O Ti O Ti Ti Ti O Ti O O O O O O", "tags": "11100111110010101000110110011010100010101011100001110010100110110111010111121121121111111211121121112122112111212211122121112212122112112111221111111111111111111111111", "positions_angstrom": [[6.698, 0.372, 13.79], [4.266, 4.944, 10.616], [5.243, 2.829, 12.613], [3.596, 3.694, 6.651], [5.059, 10.08, 8.471], [9.976, 6.532, 10.836], [2.886, 10.24, 13.428], [0.051, 8.011, 11.285], [9.676, 0.165, 16.815], [9.698, 9.423, 11.001], [6.963, 6.134, 8.238], [6.933, 4.547, 8.529], [3.669, 2.553, 12.171], [4.485, 0.013, 5.26], [3.039, 1.218, 12.808], [4.47, 0.942, 7.774], [9.465, 7.816, 16.938], [0.477, 1.61, 7.918], [4.698, 9.013, 7.323], [1.615, 8.083, 7.11], [2.868, 3.917, 12.592], [10.277, 6.361, 9.291], [4.222, 6.594, 6.604], [0.139, 2.6, 11.309], [9.192, 4.016, 9.604], [10.227, 4.294, 7.26], [6.672, 10.283, 8.637], [5.098, 9.279, 11.572], [7.382, 3.961, 13.914], [5.058, 1.201, 6.257], [0.208, 5.165, 11.396], [3.952, 9.093, 5.859], [10.114, 10.368, 9.766], [4.401, 7.62, 5.323], [2.312, 8.982, 5.9], [0.42, 6.954, 7.037], [3.085, 2.457, 15.289], [8.428, 6.353, 7.536], [4.496, 3.546, 9.733], [5.656, 6.439, 7.346], [3.592, 2.438, 10.558], [4.059, 3.789, 8.198], [6.832, 3.07, 12.679], [5.962, 2.899, 9.906], [7.553, 3.389, 9.555], [4.502, 2.638, 5.807], [7.608, 0.792, 7.738], [0.862, 3.185, 7.735], [8.03, 2.126, 8.61], [7.319, 7.599, 10.876], [6.272, 7.94, 14.436], [0.139, 3.852, 10.295], [9.959, 5.845, 7.776], [2.048, 3.235, 6.634], [8.168, 8.965, 10.78], [10.395, 0.1, 8.171], [6.844, 7.158, 9.436], [1.39, 3.783, 9.161], [3.802, 5.15, 6.002], [4.671, 9.716, 10.04], [6.067, 10.243, 12.455], [8.996, 0.065, 7.309], [3.005, 4.705, 17.478], [3.618, 5.327, 12.087], [0.916, 9.347, 7.91], [8.298, 0.604, 16.108], [7.805, 3.305, 11.381], [1.094, 4.574, 15.546], [6.688, 1.162, 6.422], [3.263, 10.282, 15.032], [2.917, 7.122, 7.518], [8.427, 6.491, 11.403], [3.752, 7.46, 21.461], [1.118, 3.861, 20.166], [3.332, 7.799, 18.69], [6.749, 0.225, 24.74], [7.324, 4.19, 15.966], [10.034, 2.18, 13.881], [8.679, 6.001, 23.1], [3.508, 5.273, 19.912], [1.471, 9.473, 13.348], [9.943, 3.961, 22.358], [1.595, 7.341, 16.871], [3.31, 0.693, 19.064], [6.304, 10.031, 19.996], [0.148, 5.684, 17.912], [2.141, 6.247, 18.616], [4.506, 3.787, 18.643], [0.224, 2.353, 21.398], [5.276, 5.801, 23.609], [9.651, 2.124, 19.635], [5.556, 2.315, 21.753], [9.013, 5.323, 15.702], [3.589, 9.392, 23.568], [4.908, 7.2, 19.898], [10.381, 5.886, 21.745], [7.615, 7.579, 22.393], [3.898, 2.654, 20.38], [5.618, 5.557, 18.72], [0.879, 6.876, 20.057], [6.661, 4.802, 24.583], [0.694, 2.559, 17.505], [0.381, 7.502, 22.864], [5.509, 9.844, 23.549], [9.672, 7.376, 18.992], [7.774, 6.89, 18.768], [7.423, 2.668, 22.65], [6.418, 5.873, 21.549], [8.128, 3.94, 18.101], [6.28, 8.329, 21.096], [2.001, 2.464, 22.484], [6.44, 3.285, 19.988], [2.753, 0.536, 22.312], [6.074, 7.872, 23.72], [3.923, 10.349, 20.801], [7.288, 5.161, 19.789], [5.8, 3.033, 17.147], [6.394, 0.257, 21.932], [4.635, 4.088, 22.586], [9.286, 5.203, 20.09], [3.522, 6.532, 24.111], [2.855, 4.102, 21.498], [5.731, 8.65, 18.712], [0.106, 0.463, 18.545], [8.557, 9.258, 23.011], [9.901, 0.793, 22.455], [4.202, 10.396, 17.291], [8.913, 2.388, 24.689], [7.068, 0.196, 17.099], [1.849, 5.627, 22.077], [4.469, 1.278, 23.136], [7.205, 1.944, 18.345], [8.172, 2.221, 16.207], [8.191, 0.917, 23.57], [9.103, 7.588, 21.018], [10.196, 9.24, 21.806], [8.315, 4.044, 23.784], [5.459, 1.165, 19.167], [10.186, 9.342, 19.664], [1.51, 0.955, 20.325], [2.472, 7.66, 22.867], [1.467, 9.591, 22.616], [3.074, 8.737, 16.606], [10.14, 3.844, 18.658], [4.251, 1.252, 16.023], [4.674, 7.695, 16.431], [9.734, 10.384, 12.283], [6.924, 8.17, 16.749], [3.761, 9.212, 12.476], [6.032, 5.616, 15.78], [7.924, 10.282, 14.719], [10.192, 4.47, 13.76], [5.612, 1.02, 14.787], [3.034, 7.584, 14.621], [1.785, 7.636, 13.365], [3.374, 2.253, 17.75], [10.47, 6.556, 16.123], [2.073, 3.388, 16.483], [9.45, 1.652, 12.377], [0.335, 6.861, 14.255], [5.019, 6.793, 14.705], [7.957, 0.384, 19.478], [1.841, 10.202, 17.97], [2.472, 6.492, 12.08], [7.523, 1.589, 13.034], [4.725, 5.751, 13.168], [5.912, 7.875, 11.605]]}, "structure_after_r2SCAN": {"cell_angstrom": [10.5, 10.5, 30.0], "elements": "Si O O Si Si Si Si O O Si Si O Si O O O O O O Si O O Si O O O O Si O Si O Si O O O O O O Si O O O Si O Si O Si Si O Si O Si Si O O Si O O O O O O O Si O Si O O O O O O O O O O Hf O O O O O O Hf Hf O Hf Hf Hf Hf O Hf O O Hf Hf Hf O O O O O O Hf Hf O O O O O O O Hf O O Hf O O O O O Hf O Hf O O O O O O O Hf O Hf O Hf Hf O O O Hf O Hf Hf Ti O O Pr O O O Pr O O Ti O Ti Ti Ti O Ti O O O O O O", "tags": "11100111110010101000110110011010100010101011100001110010100110110111010111121121121111111211121121112122112111212211122121112212122112112111221111111111111111111111111", "positions_angstrom": [[6.967, 0.421, 13.612], [4.424, 4.836, 10.628], [5.293, 2.67, 12.56], [3.596, 3.694, 6.651], [5.059, 10.08, 8.471], [10.031, 6.521, 10.84], [3.008, 10.227, 13.442], [0.164, 7.99, 11.199], [10.027, 0.03, 16.673], [9.805, 9.391, 10.972], [6.963, 6.134, 8.238], [6.933, 4.547, 8.529], [3.729, 2.486, 12.153], [4.485, 0.013, 5.26], [3.002, 1.213, 12.816], [4.47, 0.942, 7.774], [9.73, 7.547, 16.796], [0.477, 1.61, 7.918], [4.698, 9.013, 7.323], [1.615, 8.083, 7.11], [2.995, 3.901, 12.628], [10.28, 6.294, 9.294], [4.222, 6.594, 6.604], [0.225, 2.688, 11.485], [9.212, 3.893, 9.666], [10.227, 4.294, 7.26], [6.672, 10.283, 8.637], [5.213, 9.303, 11.534], [7.31, 3.806, 13.948], [5.058, 1.201, 6.257], [0.296, 5.172, 11.386], [3.952, 9.093, 5.859], [10.152, 10.4, 9.768], [4.401, 7.62, 5.323], [2.312, 8.982, 5.9], [0.42, 6.954, 7.037], [3.444, 2.393, 15.217], [8.428, 6.353, 7.536], [4.521, 3.45, 9.699], [5.656, 6.439, 7.346], [3.555, 2.409, 10.549], [4.059, 3.789, 8.198], [6.85, 3.119, 12.581], [5.934, 2.713, 9.748], [7.501, 3.381, 9.548], [4.502, 2.638, 5.807], [7.608, 0.792, 7.738], [0.862, 3.185, 7.735], [8.03, 2.126, 8.61], [7.402, 7.6, 10.871], [6.467, 8.084, 14.378], [0.155, 3.836, 10.311], [9.959, 5.845, 7.776], [2.048, 3.235, 6.634], [8.26, 8.968, 10.786], [10.395, 0.1, 8.171], [6.892, 7.161, 9.439], [1.39, 3.783, 9.161], [3.802, 5.15, 6.002], [4.686, 9.704, 10.032], [6.235, 10.276, 12.339], [8.996, 0.065, 7.309], [3.446, 4.595, 17.473], [3.852, 5.287, 12.09], [0.916, 9.347, 7.91], [8.664, 0.518, 15.946], [7.491, 3.715, 11.256], [1.682, 4.592, 15.593], [6.688, 1.162, 6.422], [3.518, 10.241, 15.0], [2.917, 7.122, 7.518], [8.5, 6.509, 11.41], [4.151, 7.375, 21.379], [1.515, 3.747, 20.089], [3.704, 7.692, 18.623], [7.145, 0.12, 24.654], [7.727, 4.122, 15.847], [10.34, 2.074, 14.021], [9.075, 5.896, 23.014], [3.925, 5.177, 19.868], [1.635, 9.398, 13.441], [10.339, 3.856, 22.273], [1.892, 7.269, 16.861], [3.678, 0.566, 18.975], [6.646, 9.954, 19.921], [0.53, 5.544, 17.846], [2.527, 6.138, 18.549], [4.926, 3.669, 18.604], [0.624, 2.235, 21.321], [5.673, 5.696, 23.524], [10.056, 1.988, 19.563], [5.939, 2.252, 21.702], [9.557, 4.979, 15.496], [3.986, 9.287, 23.482], [5.31, 7.088, 19.827], [10.772, 5.78, 21.67], [8.012, 7.474, 22.308], [4.29, 2.532, 20.32], [6.015, 5.45, 18.648], [1.258, 6.769, 19.974], [7.057, 4.697, 24.498], [1.081, 2.459, 17.426], [0.777, 7.397, 22.778], [5.905, 9.738, 23.464], [10.052, 7.258, 18.892], [8.132, 6.826, 18.757], [7.819, 2.562, 22.564], [6.813, 5.76, 21.469], [8.522, 3.836, 18.05], [6.679, 8.229, 21.01], [2.397, 2.359, 22.399], [6.814, 3.167, 19.919], [3.149, 0.431, 22.226], [6.471, 7.767, 23.634], [4.351, 10.258, 20.71], [7.682, 5.038, 19.698], [6.19, 3.034, 17.066], [6.791, 0.152, 21.847], [5.031, 3.983, 22.501], [9.674, 5.104, 20.007], [3.919, 6.428, 24.026], [3.24, 4.0, 21.412], [6.07, 8.574, 18.647], [0.447, 0.353, 18.42], [8.954, 9.153, 22.925], [10.298, 0.688, 22.369], [4.565, 10.256, 17.194], [9.31, 2.283, 24.603], [7.426, 0.034, 16.886], [2.246, 5.522, 21.992], [4.866, 1.174, 23.05], [7.554, 1.827, 18.183], [8.53, 2.119, 16.183], [8.587, 0.812, 23.485], [9.509, 7.483, 20.94], [10.593, 9.126, 21.722], [8.712, 3.939, 23.699], [5.819, 1.062, 18.99], [10.55, 9.229, 19.54], [1.914, 0.839, 20.242], [2.869, 7.555, 22.782], [1.864, 9.486, 22.53], [3.4, 8.606, 16.558], [10.514, 3.723, 18.596], [4.575, 1.123, 15.94], [4.985, 7.5, 16.403], [9.986, 10.284, 12.289], [7.259, 8.055, 16.742], [3.897, 9.256, 12.466], [6.7, 5.779, 15.708], [8.299, 10.418, 14.444], [11.167, 4.23, 13.619], [5.924, 0.994, 14.686], [3.356, 7.54, 14.591], [2.085, 7.594, 13.368], [3.773, 2.132, 17.675], [10.814, 6.316, 16.016], [2.516, 3.278, 16.499], [9.709, 1.528, 12.539], [0.706, 6.675, 14.163], [5.41, 6.775, 14.677], [8.294, 0.273, 19.305], [2.192, 10.107, 17.871], [2.708, 6.439, 12.052], [7.725, 1.658, 12.738], [4.971, 5.656, 13.17], [5.99, 7.884, 11.6]]}, "notes_on_the_results": {"known_limit": "Where our DFT code holds a lanthanide's 4f shell in the core, it uses pslibrary's PAW files with an added f projector. That projector was set by agreement with VASP, so a repeat in VASP isn't wholly independent. "}, "run_times": ["melt and quench of 2 cells with the learned potential PET-MAD, 64 runs (167 atoms): 2,218 to 6,392 s each on 4 vCPUs (AMD EPYC, Intel Xeon).", "r²SCAN relaxation in our DFT code, 128 runs (167 atoms): 130 to 1,013 s each on 16 vCPUs (AMD EPYC, Intel Xeon).", "HSE06 single point in our DFT code, 4 runs (167 atoms): 500 to 757 s each on 16 vCPUs (AMD EPYC)."]}